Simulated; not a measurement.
{"formula": "YMnSe3", "space_group": "Pnma", "property": "surface energy and work function", "of": {"face": "(1 0 0)", "termination": "Se, with Y at 0.93 Å beneath it as cut"}, "method": {"name": "r²SCAN on a slab", "program": "dft", "known_error": "In our r²SCAN tests on four faces of Fe and Ni, work functions were 0.25 to 1.0 eV too low, and Fe's mean surface energy matched measurement; other magnets' are untested."}, "notes": ["The slab was started in the crystal's magnetic order, and no other was tried at the face.", "The surface stress is rough: in our test on one face of a metal, it went from 0.8 to 1.9 N/m with the mesh and the thickness.", "The moments are sizes, for each element's outermost atoms, however deep those lie. Each is within a sphere whose radius is about 0.4 of its atom's shortest bond, so a change in that bond at the face changes the value by that alone.", "The cut isn't flat, but goes round some atoms.", "The cut breaks 15.0 Y–Se (3.11 to 3.20 Å) and 3.8 Mn–Se (2.53 Å) bonds per nm², besides 3.8 Se–Se (3.14 Å) contacts, for the two new faces together.", "The slab is bare and stoichiometric. A learned potential (PET-OMat) chose its cut and starting positions, from which r²SCAN relaxed it, with its middle held. A reconstruction may have been missed, and no other thickness was tried.", "The remaining notes are on the crystal's structure and ground state.", "Without a U, r²SCAN can turn an insulating sulfide or selenide with moments into a metal, as r²SCAN did GaV₄S₈ in our tests, though most such metals had no gap in HSE06 either.", "r²SCAN can give a metal moments that are too large, or that the real one lacks, and can choose the wrong order."], "caution": "Some of these results are doubtful; see the notes after them.", "structure": {"cell": {"a": 8.08, "b": 3.953, "c": 13.476}, "sites": [["Y", "4c", 0.0971, 0.25, 0.1709], ["Mn", "4c", 0.3415, 0.25, 0.949], ["Se", "4c", 0.1904, 0.25, 0.7857], ["Se", "4c", 0.3499, 0.25, 0.5092], ["Se", "4c", 0.4823, 0.25, 0.117]], "relaxed_in": "r²SCAN", "starting_structure": "a guess, made by putting other elements into a known structure and scaling its cell", "slab": {"atoms": 40, "thickness_A": 16.2, "surface_cell": {"a": 3.95, "b": 13.48, "gamma": 90.0}}}, "values": {"surface_energy_J_per_m2": 0.3, "work_function_eV": 5.58, "tensile_surface_stress_averaged_over_directions_N_per_m": 1.1, "outer_atoms_move_out_from_slab_middle_A": {"Se": 0.14}, "moment_within_spheres_of_topmost_atoms_μB": {"Mn": 4.02}, "their_moment_within_spheres_in_the_crystal_μB": {"Mn": 3.93}}, "ground_state": {"method": "r²SCAN", "program": "dft", "energy_above_hull_meV_per_atom": 91, "magnetic_order": "ferromagnetic"}, "notes_on_the_results": {"notes": ["The atoms of so soft a crystal can stay where the learned potential left them, with forces under the limit, so the outer atoms' moves are unsure."]}, "run_times": {"this_property": ["The learned potential PET-OMat, first guess at the structure, which DFT may not use (20 atoms): 10 s on 4 vCPUs (AMD EPYC).", "The learned potential PET-OMat, screening and relaxations of candidate slabs, 3 runs (at most 96 atoms): from 37 s (1 face) to 6.8 min (12 faces) on 16 vCPUs (AMD EPYC), summing to 9.4 min.", "r²SCAN relaxation in a fixed cell, 3 runs (spin-polarised, cell with vacuum): from 73 s (40 atoms, 30 k-points, 6 steps) to 2.2 min (20 atoms, 50 k-points, 6 steps) on 16 vCPUs, summing to 4.7 min.", "r²SCAN single point, 6 runs (spin-polarised): from 42 s (20 atoms, 98 k-points, cell with vacuum) to 4.0 min (20 atoms, 490 k-points) on 16 vCPUs, summing to 13 min.", "Together these used 7.4 vCPU-hours.", "These runs were for 3 cuts of its faces together."]}}